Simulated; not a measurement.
{"formula": "CeGdSe4S2", "space_group": "Amm2", "property": "magnetic ground state among collinear orders", "method": {"name": "r²SCAN+rVV10", "program": "dft", "known_error": "On compounds of Ce, Yb and the actinides in our tests, it told rightly whether a magnet has a net moment or is an antiferromagnet in 29 of 41, and gave moments to 30 of 43 that have no magnetic order. Its competing phases and elements may have used any of our builds. Put on one zero, their energies agreed within 0.13 meV per atom in nine of ten, but about one magnetic run in fifty ended in another state."}, "notes": ["The moments are spins alone, and a site's is that within a sphere whose radius is about 0.4 of its atom's shortest bond.", "A label such as Se1 counts that element's sites, in the structure's order.", "The polarisation is averaged over about 0.1 eV.", "r²SCAN leaves the 4f electron of trivalent Ce at the Fermi level, which can make an insulator a metal. A partly filled 4f shell has several states in r²SCAN, and a calculation can end in one that is up to 0.1 eV per atom above the lowest.", "r²SCAN+rVV10 can give a metal moments that are too large, or that the real one lacks, and can choose the wrong order.", "The moment on Ce is the spin alone, without the orbital moment, which opposes the spin and is usually larger."], "caution": "Some of these results are doubtful; see the notes after them.", "structure": {"cell": {"a": 3.902, "b": 3.911, "c": 23.746}, "sites": [["Ce", "2a", 0, 0, 0], ["Gd", "2b", 0.5, 0, 0.3481], ["Se", "2a", 0, 0, 0.248], ["Se", "2a", 0, 0, 0.6004], ["Se", "2b", 0.5, 0, 0.1005], ["Se", "2b", 0.5, 0, 0.7482], ["S", "2a", 0, 0, 0.8786], ["S", "2b", 0.5, 0, 0.4693]], "relaxed_in": "r²SCAN+rVV10", "starting_structure": "a calculated one from the Open Quantum Materials Database"}, "values": {"magnetic_order": "ferromagnetic", "kind_of_order_is_decided_in_this_method": false, "net_moment_μB_per_formula_unit": 7.57, "magnetisation_T": 0.49, "site_moments_μB": {"Ce": 0.7, "Gd": 6.99, "Se1": -0.03, "Se2": -0.04, "Se3": -0.04, "Se4": -0.03, "S1": -0.04, "S2": -0.03}, "spin_polarisation_at_fermi_level_percent": 57, "list_of_orders": [{"order": "spins opposed in none of the Ce–Ce pairs at 3.91 Å, none of the Ce–Gd pairs at 4.54 Å, none of the Ce–Ce pairs at 5.53 Å, none of the Gd–Gd pairs at 5.53 Å and all of the Ce–Gd pairs at 8.47 Å", "energy_meV_per_magnetic_atom": -0.5}, {"order": "parallel spins", "energy_meV_per_magnetic_atom": 0}, {"order": "spins opposed in none of the Ce–Ce pairs at 3.91 Å, all of the Ce–Gd pairs at 4.54 Å, none of the Ce–Ce pairs at 5.53 Å, none of the Gd–Gd pairs at 5.53 Å and none of the Ce–Gd pairs at 8.47 Å", "energy_meV_per_magnetic_atom": 0.6}, {"order": "Ce opposed to Gd (spins opposed in none of the Ce–Ce pairs at 3.91 Å, all of the Ce–Gd pairs at 4.54 Å, none of the Ce–Ce pairs at 5.53 Å, none of the Gd–Gd pairs at 5.53 Å and all of the Ce–Gd pairs at 8.47 Å)", "energy_meV_per_magnetic_atom": 0.9}, {"order": "spins opposed in half of the Ce–Ce pairs at 3.91 Å, half of the Ce–Gd pairs at 4.54 Å, all of the Ce–Ce pairs at 5.53 Å, all of the Gd–Gd pairs at 5.53 Å and none of the Ce–Gd pairs at 8.47 Å", "energy_meV_per_magnetic_atom": 3.9}]}, "ground_state": {"method": "r²SCAN+rVV10", "program": "dft", "energy_above_hull_meV_per_atom": 1}, "notes_on_the_results": {"notes": ["By their coarse meshes of k-points, the list's energies can be several meV off.", "The magnetic order is undecided, since the lowest states are too close to rank with confidence. One of them has opposed spins and no net moment, and the values are for another. The pairs that S bridges at over 140° are Ce–S–Ce at 5.52 Å (150°); and Gd–S–Gd at 5.52 Å (151°).", "This is the lowest state found from 13 collinear starts. The list's distances and energies, per Ce or Gd atom, are from rougher runs with fewer k-points, on the structure relaxed from parallel spins. With the two compared states relaxed and with the full k-points, the best other state lies within 0.1 meV per Ce or Gd atom of it. The list leaves out further states, from +2.1 up."]}}